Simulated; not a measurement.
{"formula": "Sr6PdP2N", "space_group": "P2_1/c", "property": "Bader charges", "method": {"name": "r²SCAN+rVV10, with Bader's analysis of the density", "program": "our DFT code", "known_error": "In our tests on over 100 crystals, our DFT code's and VASP's mean charges of an element differed by 0.01 e in the median, and by about 0.3 e at most, in perchlorates, where our DFT code's match a calculation with all the electrons."}, "notes": ["A Bader charge is not an oxidation state: in a salt it's usually smaller, and in an alloy it also counts how the atoms share the space.", "Our own script averages the atoms' charges, and gives any maximum of the density on a bond between two like atoms of a non-metal or metalloid to those atoms.", "The remaining notes are on the crystal's structure and ground state.", "r²SCAN+rVV10 can choose the wrong magnetic order, or give one to a crystal that really has none."], "caution": "The crystal's structure or ground state is in some doubt; see the notes after the results.", "structure": {"cell": {"a": 7.138, "b": 7.839, "c": 12.368, "beta": 123.81}, "sites": [["Sr", "4e", 0.1381, 0.1709, 0.4353], ["Sr", "4e", 0.2659, 0.7076, 0.4306], ["Sr", "4e", 0.4079, 0.0555, 0.2693], ["Pd", "2a", 0, 0, 0], ["P", "4e", 0.2097, 0.0925, 0.7477], ["N", "2d", 0.5, 0, 0.5]], "relaxed_in": "r²SCAN+rVV10", "starting_structure": "a calculated one from the Alexandria database"}, "values": {"mean_charges_e": {"Sr": 1.33, "Pd": -1.83, "P": -2.08, "N": -2.02}, "mean_basin_volumes_Å3": {"Sr": 21.8, "Pd": 43.9, "P": 44.9, "N": 23.0}}, "ground_state": {"method": "r²SCAN+rVV10", "program": "our DFT code", "energy_above_hull_meV_per_atom": 92, "magnetic_order": "ferromagnetic", "kind_of_order_is_decided_in_this_method": false}, "notes_on_the_results": {"notes": ["The remaining notes are on the crystal's structure and ground state.", "The magnetic order is undecided, since a rougher run with opposed spins, which are slight within the atomic spheres, ended near or below parallel spins and wasn't followed up.", "In r²SCAN+rVV10, a gap as narrow as this crystal's is often half the real one, or less."]}, "run_times": {"this_property": ["Our DFT code, r²SCAN+rVV10 single point with Bader charges (20 atoms, 72 k-points, spin-polarised): 29 s on 16 vCPUs (AMD EPYC)."]}}